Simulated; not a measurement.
{"formula": "Rb2HgNbBr6", "space_group": "R-3m", "property": "relaxed structure and formation energy", "method": {"name": "r²SCAN+rVV10", "program": "our DFT code"}, "notes": ["A learned potential took the relaxation's first steps, and DFT finished it. No distortion of lower symmetry was looked for, except any that an order of spins or orbitals brings, so the crystal may be unstable against one.", "The values with spin–orbit coupling rest on a further run, with no atom moved and the spins started along c. All the others leave it out. In our tests on six compounds, our DFT code and VASP differed by 0.01 eV per atom on average in the coupling's effect on the formation energy.", "The hull is built from a list of measured and predicted phases of these elements, in the same method. Most of those were relaxed by a learned potential and then loosely by DFT, which in a few left the potential's cell as it was.", "In our tests the cohesive energies of 22 transition metals missed by 0.4 eV per atom on average, and a compound carries its elements' errors in proportion.", "A label such as Rb1 counts that element's sites, in the structure's order.", "Our list of phases has no other structure of this formula, so none was compared.", "Without a U, the gap in r²SCAN+rVV10 of a compound with moments on an open d shell can be several times too narrow.", "r²SCAN+rVV10 can choose the wrong magnetic order, or give one to a crystal that really has none."], "caution": "Some of these results are doubtful; see the notes after them.", "structure": {"cell": {"a": 7.367, "c": 53.195}, "sites": [["Rb", "6c", 0, 0, 0.1416], ["Rb", "6c", 0, 0, 0.3087], ["Hg", "6c", 0, 0, 0.4162], ["Nb", "3a", 0, 0, 0], ["Nb", "3b", 0, 0, 0.5], ["Br", "18h", 0.1639, 0.8361, 0.0284], ["Br", "18h", 0.1641, 0.8359, 0.4716]], "relaxed_in": "r²SCAN+rVV10", "before_relaxation": {"source": "a calculated one from the Alexandria database", "space_group": "R-3m", "cell": {"a": 7.549, "c": 57.384}, "sites": [["Rb", "6c", 0, 0, 0.144], ["Rb", "6c", 0, 0, 0.3107], ["Hg", "6c", 0, 0, 0.4164], ["Nb", "3a", 0, 0, 0], ["Nb", "3b", 0, 0, 0.5], ["Br", "18h", 0.1615, 0.8385, 0.0264], ["Br", "18h", 0.1616, 0.8384, 0.4735]]}}, "values": {"formation_energy_eV_per_atom": -1.266, "energy_above_hull_meV_per_atom": 113, "cohesive_energy_eV_per_atom": 3.07, "band_gap_eV": 0.23, "gap_is_direct": true, "least_direct_gap_eV": 0.23, "density_g_per_cm3": 3.76, "volume_Å3_per_atom": 41.67, "magnetic_order": "ferromagnetic", "kind_of_order_is_decided_in_this_method": false, "net_moment_μB_per_formula_unit": 1.0, "formation_energy_with_spin_orbit_eV_per_atom": -1.255, "band_gap_with_spin_orbit_eV": 0.23, "dimensions_of_bonding": 3, "is_polar": false, "nearest_neighbours_Å": {"Nb–Br": 2.58, "Rb–Br": 3.56, "Hg–Br": 3.61}, "neighbours": {"Rb1 and Rb2": "9 Br at 3.56 to 3.69 Å", "Hg": "6 Br (3 at 3.61 and 3 at 3.62 Å)", "Nb1 and Nb2": "6 Br at 2.58 Å [NbBr₆ octahedron]", "Br1 and Br2": "1 Nb at 2.58 Å, 3 Rb at 3.56 to 3.69 Å and 1 Hg at 3.61 to 3.62 Å"}, "lowest_mixture_of_other_formulas": [{"formula": "Rb2NbBr6", "space_group": "I4/mmm", "share_of_atoms": 0.9, "formation_energy_eV_per_atom": -1.533, "structure_is_by_analogy": true}, {"formula": "Hg", "share_of_atoms": 0.1}], "energy_above_that_mixture_meV_per_atom": 113}, "notes_on_the_results": {"notes": ["Another state ties with parallel spins, which are shown by convention.", "Through its 6 Br, Hg shares a face with 1 Nb, and corners with 3 Nb. Through its 6 Br, Nb1 shares corners with 6 Hg. Through its 6 Br, Nb2 shares faces with 2 Hg. That count leaves out Rb.", "The crystal's strongest bonds, judged by their lengths, formed layers before its relaxation, and now form a three-dimensional network. A bond that joins them, Hg–Br, has shortened from 3.95 to 3.61 Å.", "The formation energy is relative to bcc Rb, solid Hg, bcc Nb and solid Br₂.", "The magnetic order is undecided, since the lowest states are too close to rank with confidence. The spins lie 7.3 Å or more apart and hardly couple, so they would be paramagnetic at all but the lowest temperatures.", "A distortion to a lower symmetry strains the crystal by up to 2.4% and shifts atoms by up to 0.10 Å, which is averaged out in the structure that is given. Before that averaging, Nb2 has 6 Br (4 at 2.57 and 2 at 2.60 Å); Nb1 has 6 Br (4 at 2.57 and 2 at 2.60 Å).", "The band gap is direct, at the zone-boundary point k = (0, 0.5, 1). Both edges of the gap belong to the majority spin. Here k is in the reciprocal axes of the conventional cell.", "Spin–orbit coupling changes the gap by at most a third, and on average narrows the direct gaps by under a third of the least one, so the bands are taken not to be inverted by it."], "on_the_method": {"known_error": "On compounds with a large volume per atom in our tests, it missed measured formation enthalpies by 0.06 eV per atom and volumes by 1.7% on average. Its competing phases and elements may have used any of our builds. Put on one zero, their energies agreed within 0.13 meV per atom in nine of ten, but about one magnetic run in fifty ended in another state."}}, "run_times": {"relaxation_and_ground_state": ["The learned potential PET-MAD, first guess at the structure, which DFT may not use (20 atoms): 21 s on 4 vCPUs (Intel Xeon).", "Our DFT code, r²SCAN+rVV10 single point (20 atoms, 16 k-points, spin-polarised): 3.3 min on 4 vCPUs (Intel Xeon).", "Our DFT code, r²SCAN+rVV10 single point, 2 runs (spin-polarised, light settings): 40 s (20 atoms, 50 k-points) and 94 s (40 atoms, 25 k-points) on 16 vCPUs (Intel Xeon).", "Our DFT code, r²SCAN+rVV10 relaxation, 10 runs (spin-polarised): from 31 s (20 atoms, 50 k-points, 5 steps) to 11 min (80 atoms, 32 k-points, 2 steps) on 16 vCPUs (Intel Xeon), summing to 29 min.", "Our DFT code, r²SCAN+rVV10 single point, 31 runs: from 9 s (20 atoms, 49 k-points, light settings) to 5.3 min (40 atoms, 64 k-points, spin-polarised, light settings) on 16 vCPUs, summing to 32 min.", "Our DFT code, r²SCAN+rVV10 single point with band energies, 3 runs (20 atoms, spin-polarised): from 29 s (15 k-points, bands at 13 k-points) to 73 s (50 k-points, bands at 74 k-points) on 16 vCPUs (Intel Xeon), summing to 2.3 min.", "Our DFT code, r²SCAN+rVV10+SOC single point with band energies, 2 runs (20 atoms, 15 k-points): 74 s (with a search for the band edges over many further k-points) and 89 s (bands at 13 k-points) on 16 vCPUs (Intel Xeon).", "Together these used 18 vCPU-hours."]}}